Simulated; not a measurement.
{"formula": "Pb3In2Cl8", "space_group": "C2/m", "property": "refractive index and optical absorption", "method": {"name": "r²SCAN+rVV10 by independent particles, moved to HSE06's gap, without excitons, local fields, phonons or spin–orbit coupling", "program": "dft", "known_error": "In our tests on 54 crystals with direct gaps over 1.2 eV, it missed the refractive index measured below the gap by 3% on average, while Abbe numbers were about a quarter too high, and absorption near the edge was often only half the measured."}, "notes": ["Local fields would lower the index and the absorption most for light polarised perpendicular to its layers. In our tests on four layered semiconductors, that index less the one within the layers was 0.2 to 0.6 too high, so a large birefringence may be half the real one, and a small one many times too small or of the wrong sign. If p, d or f levels of Pb form a band edge, spin–orbit coupling mixes them, which can shrink the spread between polarisations.", "The onsets share the error of HSE06's gap. In our tests on ten halides of Tl or Pb, HSE06 without spin–orbit coupling missed the measured gap by 0.3 eV on average, either way.", "In our tests on five halides of Tl or Pb, HSE06's gap with the coupling was 0.4 to 1.0 eV narrower than the measured one.", "The remaining notes are on the crystal's structure and ground state.", "Without spin–orbit coupling, the gap in r²SCAN+rVV10 of a halide of Tl or Pb is typically about 10% too narrow.", "With spin–orbit coupling a gap in r²SCAN+rVV10 is usually too narrow, so it needn't be nearer the real one than the gap without."], "caution": "Some of these results are doubtful; see the notes after them.", "values": {"refractive_index_at_long_wavelengths": 2.03, "electronic_permittivity": 4.13, "refractive_index_at_589_nm": 2.14, "refractive_index_at_589_nm_by_polarisation": {"at 11° from c": 2.13, "along b": 2.13, "at 11° from a": 2.16}, "birefringence_at_long_wavelengths": 0.014, "birefringence_at_589_nm": 0.033, "abbe_number": 12, "onset_of_direct_absorption_at_1_per_μm_eV": 2.92, "onset_above_band_gap_eV": 0.08, "onset_of_direct_absorption_at_10_per_μm_eV": 3.61, "direct_absorption_at_589_nm_per_μm": 0, "efficiency_of_an_ideal_solar_cell_0.5_μm_thick_by_direct_absorption_percent": 5.1}, "structure": {"cell": {"a": 14.33, "b": 8.518, "c": 7.27, "beta": 89.73}, "sites": [["Pb", "2a", 0, 0, 0], ["Pb", "4h", 0, 0.2576, 0.5], ["In", "4i", 0.2802, 0, 0.9965], ["Cl", "4i", 0.1117, 0, 0.3327], ["Cl", "4i", 0.385, 0, 0.6462], ["Cl", "8j", 0.1111, 0.2431, 0.8296]], "relaxed_in": "r²SCAN+rVV10", "starting_structure": "a calculated one from the Alexandria database"}, "ground_state": {"method": "r²SCAN+rVV10", "program": "dft", "energy_above_hull_meV_per_atom": 100, "magnetic_order": "none"}, "notes_on_the_results": {"notes": ["Every transition is moved up by 0.43 eV, which makes the least direct gap 2.85 eV, as in HSE06. That is also its band gap.", "The transition across r²SCAN+rVV10's least direct gap, at Γ, is allowed: its Kane energy 2|p|²/m is 1.35 eV, as a mean over polarisations.", "Some polarisation reaches 1 per μm at 2.86 eV, and at 3.35 eV all of them do, a spread of 0.49 eV. The first polarisation lies along a and the last along b, 90° apart.", "Up to 10 eV, the mean ε₂, smoothed by 0.1 eV, has a peak of 7.9 at 6.1 eV.", "Sunlight (AM1.5G) offers 2.8 mA/cm² above the band gap of 2.85 eV, of which a film 500 nm thick on a mirror, with no reflection at its front, absorbs 2.2. With only the radiative loss of a perfect absorber with that gap, a film's efficiency would be 5.1%.", "Spin–orbit coupling, which is left out, narrows the least direct gap by 0.39 eV, and may move the onsets by as much. The Abbe number would be lower, with the edge so near to blue light. A solar cell's efficiency could be far from this one."]}, "run_times": {"this_property": ["HSE06 single point with band energies (13 atoms, 36 k-points, bands at 3 k-points): 30 s on 32 vCPUs (Intel Xeon).", "r²SCAN+rVV10 single point with independent-particle optics (13 atoms, 48 k-points, 12-point k-mesh for the optics, 138 bands, k·p interpolation between the k-points): 1.8 min on 4 vCPUs (Intel Xeon).", "r²SCAN+rVV10 single point with independent-particle optics (13 atoms, 48 k-points, 1 k-point for the optics, 27 empty bands): 60 s on 4 vCPUs (Intel Xeon).", "Together these used 27 vCPU-minutes."]}}